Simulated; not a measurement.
{"formula": "AgZnF3", "space_group": "Pm-3m", "property": "surface energy and band edges", "of": {"face": "(2 1 0)", "terminations": ["AgF, with ZnF2 at 0.89 Å beneath it as cut", "ZnF2, with AgF at 0.89 Å beneath it as cut"]}, "method": {"name": "r²SCAN on a slab, with HSE06 for the band edges that are marked so", "program": "dft", "known_error": "In our tests on ten faces, ionisation energies were on average 0.4 eV off in HSE06 and 0.8 in r²SCAN, and up to 1.1 and 1.7 too low (MgO), and seven faces' affinities 0.3 and 0.4 eV off on average, and up to 0.9 and 1.2; the surface energy is untested."}, "notes": ["The band edges are the crystal's own, and leave out the face's states in the gap, which either side may hold.", "The cut breaks 28.2 Ag–F (2.82 Å) and 8.5 Zn–F (1.99 Å) bonds per nm², for the two new faces together.", "The slab's two sides differ, so its energy and stress are their means, and any pair of numbers is in the order of the terminations.", "The slab is bare and stoichiometric. A learned potential (PET-OMat) chose its cut and starting positions, from which r²SCAN relaxed it, with its middle held. A reconstruction may have been missed.", "The remaining notes are on the crystal's structure and ground state.", "A real form can lie above another if it is made at high pressure or temperature. DFT can also misrank two forms, as r²SCAN puts rutile above anatase, and hcp Co above bcc.", "r²SCAN puts Cu's and Ag's filled d levels too high, so such a compound's gap is typically 1 to 2 eV too narrow, and can close."], "caution": "Some of these results are doubtful; see the notes after them.", "values": {"mean_surface_energy_J_per_m2": null, "ionisation_energy_eV": [7.05, 6.87], "electron_affinity_eV": [5.01, 4.83], "ionisation_energy_hse06_eV": [8.37, 8.12], "electron_affinity_hse06_eV": [4.56, 4.31], "filled_surface_states_above_valence_top_eV": 0.85, "mean_tensile_surface_stress_averaged_over_directions_N_per_m": 1.1, "outer_atoms_move_out_from_slab_middle_A": [{"Ag": -0.53, "F": -0.28}, {"Zn": -0.17, "F": {"least": -0.28, "greatest": 0.27}}]}, "structure": {"cell": {"a": 3.984}, "sites": [["Ag", "1a", 0, 0, 0], ["Zn", "1b", 0.5, 0.5, 0.5], ["F", "3c", 0, 0.5, 0.5]], "relaxed_in": "r²SCAN", "starting_structure": "a calculated one from the Materials Project", "slab": {"atoms": 45, "thickness_A": 16.0, "surface_cell": {"a": 3.98, "b": 8.91, "gamma": 90.0}}}, "ground_state": {"method": "r²SCAN", "program": "dft", "energy_above_hull_meV_per_atom": 33, "magnetic_order": "none"}, "notes_on_the_results": {"notes": ["Relaxed in a learned potential, the crystal would itself distort in this face's cell. That may have lowered the surface energy by up to 0.08 J/m², so it isn't given as a value. The slab's free planes may have distorted too, so its other values are less sure.", "Relaxing moves F atoms by up to 2.0 Å, so the values are of a face that has rearranged, and may no longer end as it was cut.", "The surface stress isn't converged with thickness: a thinner slab gives 0.9 N/m.", "Another cut of this face, which the learned potential puts about as low or lower, wasn't calculated to the end or failed a check.", "The remaining notes are on the crystal's structure and ground state.", "The crystal lies 33 meV per atom above another structure of this formula, one built by analogy in space group R-3c."]}, "run_times": {"this_property": ["The learned potential PET-OMat, first guess at the structure, which DFT may not use (5 atoms): 14 s on 4 vCPUs (AMD EPYC).", "The learned potential PET-OMat, screening and relaxations of candidate slabs, 3 runs (at most 128 atoms): from 75 s (1 face) to 4.2 min (7 faces) on 16 vCPUs (AMD EPYC), summing to 6.8 min.", "r²SCAN relaxation in a fixed cell, 7 runs (cell with vacuum): from 22 s (30 atoms, 15 k-points, 6 steps) to 3.5 min (90 atoms, 6 k-points, 7 steps) on 16 vCPUs (AMD EPYC), summing to 7.5 min.", "r²SCAN single point, 8 runs: from 5 s (5 atoms, 252 k-points) to 77 s (40 atoms, 18 k-points, cell with vacuum) on 4 vCPUs (AMD EPYC), summing to 4.0 min.", "r²SCAN single point, 5 runs (cell with vacuum): from 27 s (45 atoms, 18 k-points) to 55 s (90 atoms, 9 k-points) on 16 vCPUs (AMD EPYC), summing to 3.0 min.", "r²SCAN single point with band energies, 3 runs (cell with vacuum): from 53 s (45 atoms, 18 k-points, bands at 26 k-points) to 1.8 min (90 atoms, 9 k-points, bands at 16 k-points) on 16 vCPUs (AMD EPYC), summing to 3.7 min.", "r²SCAN single point with band energies, 2 runs (5 atoms, bands at 1 k-point): 3 s (108 k-points) and 4 s (128 k-points) on 4 vCPUs (AMD EPYC).", "HSE06 single point (5 atoms, 128 k-points): 6 s on 16 vCPUs (AMD EPYC).", "HSE06 single point (30 atoms, 8 k-points, cell with vacuum): 5.0 min on 16 vCPUs (AMD EPYC).", "Together these used 7.2 vCPU-hours.", "These runs were for 4 cuts of its faces together."]}}